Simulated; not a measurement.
{"formula": "ZrSe3", "space_group": "P2_1/m", "property": "Seebeck coefficient against doping and temperature", "of": {"carriers": "electrons"}, "method": {"name": "Boltzmann equation at a constant relaxation time, on r²SCAN's bands with spin–orbit coupling and without rVV10", "program": "The DFT code and BoltzTraP2 26.3.1", "known_error": "In our tests on 18 doped crystals with gaps under 1 eV in r²SCAN, it missed 76 measured coefficients by 24 μV/K in the median, and nine in ten by under 100. Our checks add no k-points between the lines that a note describes, so a value can occasionally be off by several times what they show, above all where many bands cross near an edge, as in a supercell."}, "notes": ["The undoped values hang on the gap, and the coefficient above all on the assumption that electrons and holes have the same relaxation time. At 300 K they hold only for a perfect crystal, since a real one's defects can outnumber so few carriers.", "Each mass is that of one parabolic band with as many electrons and the same conductivity or Seebeck coefficient. Those are of the electrons alone, and count the undoped crystal's own among them.", "While one sign of carrier conducts, the coefficient depends on how the relaxation time changes with energy, and not on its length. The second set of values has scattering in proportion to the density of states, which in doped crystals missed measurements by more, nearly always falling short, and sometimes had the wrong sign.", "Doping only moves the Fermi level in the static crystal's bands, which is crude at 10²¹ per cm³. Phonon drag and polarons are left out, and whether the crystal can be so doped or so heated isn't calculated."], "caution": "Some of these results are doubtful; see the notes after them.", "structure": {"cell": {"a": 5.438, "b": 3.762, "c": 9.494, "beta": 97.56}, "sites": [["Zr", "2e", 0.2144, 0.25, 0.3435], ["Se", "2e", 0.0445, 0.25, 0.8267], ["Se", "2e", 0.6141, 0.25, 0.8326], ["Se", "2e", 0.737, 0.25, 0.4456]], "relaxed_in": "r²SCAN+rVV10", "starting_structure": "a measured one from the Crystallography Open Database"}, "values": {"net_doping_per_cm3": [1e+18, 1e+19, 1e+20, 1e+21], "seebeck_coefficient_microvolt_per_K": {"300 K": [-567, -370, -184, -46], "600 K": [-499, -448, -255, -95], "900 K": [-240, -373, -303, -131]}, "seebeck_coefficient_with_scattering_by_density_of_states_microvolt_per_K": {"300 K": [-515, -320, -154, -1], "600 K": [-438, -415, -227, -42], "900 K": [-184, -322, -262, -82]}, "seebeck_coefficient_by_axis_microvolt_per_K": {"best conducting": {"300 K": [-570, -373, -186, -46], "600 K": [-617, -452, -256, -95], "900 K": [-488, -465, -305, -129]}, "second": {"300 K": [-498, -300, -108, -32], "600 K": [480, -362, -260, -116], "900 K": [440, 362, -266, -190]}, "third": {"300 K": [-587, -389, -195, -39], "600 K": [-271, -369, -173, -66], "900 K": [98, -126, -220, -90]}}, "conductivity_over_relaxation_time_1e18_per_ohm_m_s": {"300 K": [0.07, 0.7, 7.0, 69], "600 K": [0.096, 0.7, 6.9, 68], "900 K": [0.68, 1.0, 6.9, 67]}, "conductivity_over_relaxation_time_by_axis_1e18_per_ohm_m_s": {"best conducting": {"300 K": [0.2, 2.0, 20, 200], "600 K": [0.25, 2.0, 20, 200], "900 K": [1.5, 2.7, 20, 190]}, "second": {"300 K": [0.0091, 0.088, 0.64, 3.8], "600 K": [0.029, 0.048, 0.42, 4.1], "900 K": [0.51, 0.31, 0.47, 4.8]}, "third": {"300 K": [0.0037, 0.038, 0.4, 1.5], "600 K": [0.0078, 0.044, 0.4, 1.6], "900 K": [0.055, 0.06, 0.29, 1.6]}}, "undoped_seebeck_coefficient_microvolt_per_K": {"300 K": -290, "600 K": -233, "900 K": -214}, "undoped_seebeck_coefficient_with_scattering_by_density_of_states_microvolt_per_K": {"300 K": null, "600 K": -142, "900 K": -159}, "undoped_seebeck_coefficient_by_axis_microvolt_per_K": {"best conducting": {"300 K": -1064, "600 K": -633, "900 K": -488}, "second": {"300 K": 1060, "600 K": 598, "900 K": 442}, "third": {"300 K": 32, "600 K": 111, "900 K": 125}}, "undoped_conductivity_over_relaxation_time_1e18_per_ohm_m_s": {"300 K": 9e-05, "600 K": 0.06, "900 K": 0.66}, "undoped_conductivity_over_relaxation_time_by_axis_1e18_per_ohm_m_s": {"best conducting": {"300 K": 0.00016, "600 K": 0.12, "900 K": 1.4}, "second": {"300 K": 9.1e-05, "600 K": 0.054, "900 K": 0.54}, "third": {"300 K": 1.5e-05, "600 K": 0.0066, "900 K": 0.056}}, "undoped_carriers_of_each_sign_per_cm3": {"300 K": 790000000000000.0, "600 K": 5.7e+17, "900 K": 6.6e+18}, "fermi_level_above_the_conduction_band_bottom_eV": {"300 K": [-0.1, -0.04, 0.03, 0.23], "600 K": [-0.25, -0.14, -0.01, 0.21], "900 K": [-0.29, -0.24, -0.07, 0.19]}, "conductivity_mass_in_electron_masses": {"300 K": [0.4, 0.4, 0.41, 0.41], "600 K": [0.41, 0.41, 0.41, 0.41], "900 K": [0.41, 0.41, 0.41, 0.42]}, "seebeck_mass_in_electron_masses": {"300 K": [1.8, 1.8, 1.8, 1.5], "600 K": [1.7, 1.7, 1.6, 1.7], "900 K": [1.6, 1.6, 1.6, 1.7]}, "highest_power_factor_over_relaxation_time_1e10_W_per_m_K2_s": {"300 K": 25, "600 K": 62, "900 K": 110}, "doping_at_that_power_factor_per_cm3": {"300 K": 2e+20, "600 K": 1e+21, "900 K": 1e+21}, "seebeck_coefficient_at_that_power_factor_microvolt_per_K": {"300 K": -150, "600 K": -95, "900 K": -131}, "with_a_coefficient_of_at_least_100_microvolt_per_K": {"highest_power_factor_over_relaxation_time_1e10_W_per_m_K2_s": {"600 K": 60}, "doping_at_that_power_factor_per_cm3": {"600 K": 9e+20}, "seebeck_coefficient_at_that_power_factor_microvolt_per_K": {"600 K": -101}}, "gap_of_these_bands_eV": 0.56}, "ground_state": {"method": "r²SCAN+rVV10", "program": "dft", "energy_above_hull_meV_per_atom": 0, "magnetic_order": "none"}, "notes_on_the_results": {"notes": ["The undoped crystal's own electrons and holes change the coefficient by 10 μV/K or more up to 10¹⁸ per cm³ at 600 K and up to 10¹⁹ at 900 K, and the second set's often at heavier doping and lower temperature too. Those values hang on the gap, and on giving electrons and holes the same relaxation time. r²SCAN usually makes a gap too narrow. HSE06 gives these bands a gap of 0.93 eV.", "The bands have a gap of 0.56 eV, against a gap of 0.62 eV without spin–orbit coupling.", "Within 0.3 eV of their bottom, the conduction bands have minima at the zone-boundary point k = (0.5, 0, 0) (one valley), at the zone-boundary point k = (0.5, 0, −0.5) (one valley, 0.25 eV higher) and at the zone-boundary point k = (0.5, 0.5, 0) (one valley, 0.30 eV higher). Here k is in the reciprocal axes of the conventional cell. Valleys with a barrier of under 15 meV between them count as one. Where two bands cross, the interpolation can make the crossing look like a valley.", "The sums count the calculated bands' states within 1.2 eV of the band edges, with BoltzTraP2's limit on the Fermi function's argument (fd._FD_XMAX) set to 60. For the second set, our script finds the mean squared velocity at each energy in bins of 0.005 meV, on up to eight randomly shifted k-meshes.", "BoltzTraP2 interpolated the bands from 1,267 k-points that symmetry leaves distinct, and misses further points near the edges by about 1 meV. The crystal's lattice planes lie up to 9.4 Å apart, so each k-point near a band edge was put on a line of 12 across the zone, at right angles to those planes. As a check, the sums were repeated with lines of half as many, and with a Fourier series that is smoother from one line to the next, each time with other random shifts. That changes the given tables of Seebeck coefficients and conductivities by 5% or less, with a coefficient's size taken as at least 86 μV/K and at most 500. Any that it changes by over 5%, or doesn't give, is null, as is an axis's coefficient wherever its conductivity is. So is any mass or power factor that rests on one, or itself changes by over 10%, or whose best doping isn't settled.", "The values without an axis are for grains of all orientations side by side. In so low a symmetry the axes are the conductivity's principal ones, which are found anew at each doping and temperature. It can conduct under 5% as well along the second and along the third as it does at best, so the coefficient there is of little use, and a few carriers of the other sign can set it.", "The highest power factor is sought among the dopings of 10¹⁷ to 10²¹ per cm³ that give the coefficient the carriers' own sign, and leave the Fermi level within 0.5 eV of the gap. At 600 and 900 K it is still rising at one of those limits. At 600 K its coefficient is under 100 μV/K in size, so the carriers' own conduction of heat would leave a poor thermoelectric.", "The remaining notes are on the crystal's structure and ground state.", "At its size, the gap in r²SCAN+rVV10 is typically 20 to 40% too narrow, by our tests, and can be under half the real one."]}, "run_times": {"this_property": ["r²SCAN single point, 2 runs (8 atoms): 4 s (48 k-points) and 11 s (210 k-points) on 4 vCPUs (AMD EPYC).", "r²SCAN single point with band energies (8 atoms, 120 k-points, bands at 191 k-points): 12 s on 16 vCPUs (Intel Xeon).", "r²SCAN single point with band energies, 3 runs (8 atoms, 120 k-points): from 8 s (bands at 11 k-points) to 12 s (bands at 19 k-points) on 4 vCPUs (AMD EPYC), summing to 30 s.", "r²SCAN+SOC single point with band energies, 4 runs (8 atoms, 120 k-points): from 42 s (bands at 64 k-points) to 2.5 min (bands at 253 k-points) on 16 vCPUs (AMD EPYC), summing to 5.8 min.", "r²SCAN+SOC single point with band energies, 3 runs (8 atoms, 120 k-points): from 11 min to 16 min (both of those: bands at 215 k-points) on 4 vCPUs (Intel Xeon), summing to 40 min.", "BoltzTraP2, band interpolation and Boltzmann transport, 3 runs (8 atoms, 11 bands): from 81 s to 2.2 min (both of those: 1,267 irreducible k-points) on 4 vCPUs (AMD EPYC), summing to 5.7 min.", "BoltzTraP2, band interpolation and search for valleys (8 atoms, 11 bands, 629 irreducible k-points): 30 s on 4 vCPUs (AMD EPYC).", "Together these used 4.7 vCPU-hours."]}}